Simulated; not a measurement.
{"formula": "YMg2Co", "space_group": "P-1", "property": "surface energy and work function", "of": {"face": "(1 0 0)", "termination": "Mg, with Y at 0.73 Å beneath it as cut"}, "method": {"name": "r²SCAN on a slab", "program": "dft", "known_error": "In our r²SCAN tests on four faces of Fe and Ni, work functions were 0.25 to 1.0 eV too low, and Fe's mean surface energy matched measurement; other magnets' are untested."}, "notes": ["The slab was started in the crystal's magnetic order, and no other was tried at the face.", "The surface stress is rough: in our test on one face of a metal, it went from 0.8 to 1.9 N/m with the mesh and the thickness.", "The moments are sizes, for each element's outermost atoms, however deep those lie. Each is within a sphere whose radius is about 0.4 of its atom's shortest bond, so a change in that bond at the face changes the value by that alone.", "The cut breaks 16.4 Y–Mg (3.17 to 3.46 Å), 13.7 Mg–Mg (2.95 to 3.55 Å), 5.5 Mg–Co (2.77 Å), 5.5 Y–Co (2.90 Å) and 2.7 Y–Y (3.48 Å) bonds per nm², for the two new faces together.", "The slab is bare and stoichiometric. A learned potential (PET-OMat) chose its cut and starting positions, from which r²SCAN relaxed it. A reconstruction may have been missed, and no other thickness was tried.", "The remaining notes are on the crystal's structure and ground state.", "r²SCAN puts the magnetic metals Cr, Fe and Co too low in energy beside many of their compounds, so one that has been made can seem unstable, most of all where that element is among its competing phases.", "r²SCAN can give a metal moments that are too large, or that the real one lacks, and can choose the wrong order."], "caution": "The crystal's structure or ground state is in some doubt; see the notes after the results.", "values": {"surface_energy_J_per_m2": 1.06, "work_function_eV": 3.31, "tensile_surface_stress_averaged_over_directions_N_per_m": 0.5, "outer_atoms_move_out_from_slab_middle_A": {"Mg": -0.14}, "moment_within_spheres_of_topmost_atoms_μB": {"Co": 1.49}, "their_moment_within_spheres_in_the_crystal_μB": {"Co": 1.29}}, "structure": {"cell": {"a": 5.309, "b": 5.479, "c": 7.19, "alpha": 68.31, "beta": 78.93, "gamma": 61.78}, "sites": [["Y", "2i", 0.2423, 0.3129, 0.3433], ["Mg", "2i", 0.0854, 0.9299, 0.8113], ["Mg", "2i", 0.4065, 0.2813, 0.8425], ["Co", "2i", 0.2957, 0.7073, 0.4993]], "relaxed_in": "r²SCAN", "starting_structure": "a calculated one from the Alexandria database", "slab": {"atoms": 48, "thickness_A": 14.0, "surface_cell": {"a": 5.48, "b": 13.36, "gamma": 90.7}}}, "ground_state": {"method": "r²SCAN", "program": "dft", "energy_above_hull_meV_per_atom": 80, "magnetic_order": "antiferromagnetic"}, "notes_on_the_results": {"notes": ["The remaining notes are on the crystal's structure and ground state.", "The crystal's relaxation began in space group C2/c with 8 atoms in the primitive cell, and didn't keep that symmetry.", "Against the structure on which the magnetic orders were first compared, the lowest one's relaxation strains the crystal by up to 1.2% and shifts atoms by up to 0.25 Å."]}, "run_times": {"this_property": ["The learned potential PET-OMat, first guess at the structure, which DFT may not use (16 atoms): 8 s on 4 vCPUs (AMD EPYC).", "The learned potential PET-OMat, screening and relaxations of candidate slabs, 3 runs (at most 96 atoms): from 51 s (1 face) to 6.3 min (15 faces) on 16 vCPUs (AMD EPYC), summing to 8.5 min.", "r²SCAN relaxation in a fixed cell, 4 runs (spin-polarised, cell with vacuum): from 1.8 min (32 atoms, 28 k-points, 5 steps) to 7.6 min (48 atoms, 21 k-points, 5 steps) on 16 vCPUs, summing to 23 min.", "r²SCAN single point, 7 runs (spin-polarised): from 1.9 min (48 atoms, 50 k-points, cell with vacuum) to 6.7 min (48 atoms, 42 k-points, cell with vacuum) on 16 vCPUs, summing to 22 min.", "Together these used 14 vCPU-hours.", "These runs were for 4 cuts of its faces together."]}}